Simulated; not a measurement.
{"formula": "Bi4V2O11", "space_group": "P1", "property": "electric field gradients and quadrupole couplings", "method": {"name": "r²SCAN", "program": "dft", "known_error": "In our tests on 74 crystals, 83 quadrupole couplings of various elements lay typically 10% from the measured ones, and within 25% four times in five, though small ones can be far off."}, "notes": ["The gradients are for atoms at rest. Vzz is the tensor's principal value of largest size. A coupling is the size of eQVzz/h, for the isotope's tabulated quadrupole moment Q (Stone, IAEA, INDC(NDS)-0833, 2021, and for Bi arXiv:2503.19488). A site's number counts its element's sites in the structure's order. The gradients are calculated with harder PAW data than usual, which can change the gradients at elements other than Bi by about a tenth.", "Spin–orbit coupling is left out, which can move the gradients at and beside Bi. In our tests it moved some heavy elements' by next to nothing, and Bi's in Bi₂Se₃ by over half."], "caution": "Some of these results are doubtful; see the notes after them.", "structure": {"cell": {"a": 5.632, "b": 8.118, "c": 16.622, "alpha": 90.68, "beta": 89.54, "gamma": 109.94}, "sites": [["Bi", "1a", 0, 0, 0], ["Bi", "1a", -0.0025, 0.0103, 0.6642], ["Bi", "1a", 0.0774, 0.3059, 0.172], ["Bi", "1a", 0.0933, 0.326, 0.8356], ["Bi", "1a", 0.1682, 0.3223, 0.4966], ["Bi", "1a", 0.4011, 0.9721, 0.1645], ["Bi", "1a", 0.4405, 0.0082, 0.8338], ["Bi", "1a", 0.5065, -0.0189, 0.5097], ["Bi", "1a", 0.585, 0.2933, 0.3395], ["Bi", "1a", 0.6539, 0.3145, 0.0048], ["Bi", "1a", 0.6643, 0.3321, 0.6738], ["Bi", "1a", 0.9318, 0.9745, 0.3297], ["V", "1a", 0.2241, 0.6649, 0.3548], ["V", "1a", 0.3636, 0.6506, 0.6699], ["V", "1a", 0.3771, 0.658, 0.9823], ["V", "1a", 0.7191, 0.6605, 0.8495], ["V", "1a", 0.7269, 0.6546, 0.1565], ["V", "1a", 0.7651, 0.6449, 0.5042], ["O", "1a", 0.1123, 0.4837, 0.7057], ["O", "1a", 0.125, 0.4731, 0.986], ["O", "1a", 0.4889, 0.7451, 0.4117], ["O", "1a", 0.2583, 0.1329, 0.2459], ["O", "1a", 0.1473, 0.4492, 0.3317], ["O", "1a", 0.2502, 0.1326, 0.4097], ["O", "1a", 0.2251, 0.7988, 0.2772], ["O", "1a", 0.3018, 0.1722, 0.7511], ["O", "1a", 0.3066, 0.1628, 0.0822], ["O", "1a", 0.3026, 0.1694, 0.917], ["O", "1a", 0.2951, 0.1805, 0.5861], ["O", "1a", 0.3312, 0.8515, 0.6661], ["O", "1a", 0.3283, 0.8499, 0.9929], ["O", "1a", 0.3939, 0.6613, 0.8691], ["O", "1a", 0.4469, 0.5876, 0.576], ["O", "1a", 0.4741, 0.6443, 0.0929], ["O", "1a", 0.5736, 0.4358, 0.4606], ["O", "1a", 0.6108, 0.6678, 0.7331], ["O", "1a", 0.6407, 0.6775, 0.2499], ["O", "1a", 0.7093, 0.6585, 0.96], ["O", "1a", 0.7455, 0.1332, 0.4136], ["O", "1a", 0.7709, 0.1354, 0.2479], ["O", "1a", 0.8153, 0.8692, 0.53], ["O", "1a", 0.7878, 0.4618, 0.1477], ["O", "1a", 0.7646, 0.4676, 0.8342], ["O", "1a", 0.7821, 0.1503, 0.916], ["O", "1a", 0.7915, 0.1585, 0.752], ["O", "1a", 0.8144, 0.154, 0.0802], ["O", "1a", 0.7942, 0.1689, 0.5901], ["O", "1a", 0.9828, 0.6945, 0.4163], ["O", "1a", 0.9322, 0.5861, 0.5695], ["O", "1a", 0.964, 0.847, 0.8375], ["O", "1a", 0.9788, 0.8398, 0.1311]], "relaxed_in": "r²SCAN", "starting_structure": "a calculated one from the Materials Project"}, "values": {"sites": {"Bi1": {"Vzz_1e21_V_per_m2": -26.5, "asymmetry": 0.74, "Vzz_axis": "at 25° to its shortest bond (to O)", "isotope": "209Bi", "quadrupole_coupling_size_MHz": 270, "highest_NQR_line_MHz": 43.0}, "Bi2": {"Vzz_1e21_V_per_m2": -34.0, "asymmetry": 0.46, "Vzz_axis": "at 23° to its shortest bond (to O)", "isotope": "209Bi", "quadrupole_coupling_size_MHz": 347, "highest_NQR_line_MHz": 56.8}, "Bi3": {"Vzz_1e21_V_per_m2": -43.5, "asymmetry": 0.48, "Vzz_axis": "at 41° to its shortest bond (to O)", "isotope": "209Bi", "quadrupole_coupling_size_MHz": 444, "highest_NQR_line_MHz": 72.6}, "Bi4": {"Vzz_1e21_V_per_m2": -24.4, "asymmetry": 0.68, "Vzz_axis": "at 33° to its shortest bond (to O)", "isotope": "209Bi", "quadrupole_coupling_size_MHz": 249, "highest_NQR_line_MHz": 39.9}, "Bi5": {"Vzz_1e21_V_per_m2": -44.6, "asymmetry": 0.49, "Vzz_axis": "at 33° to its shortest bond (to O)", "isotope": "209Bi", "quadrupole_coupling_size_MHz": 455, "highest_NQR_line_MHz": 74.4}, "Bi6": {"Vzz_1e21_V_per_m2": -39.6, "asymmetry": 0.44, "Vzz_axis": "at 23° to its shortest bond (to O)", "isotope": "209Bi", "quadrupole_coupling_size_MHz": 404, "highest_NQR_line_MHz": 66.2}, "Bi7": {"Vzz_1e21_V_per_m2": -32.5, "asymmetry": 0.4, "Vzz_axis": "at 29° to its shortest bond (to O)", "isotope": "209Bi", "quadrupole_coupling_size_MHz": 331, "highest_NQR_line_MHz": 54.5}, "Bi8": {"Vzz_1e21_V_per_m2": -40.5, "asymmetry": 0.31, "Vzz_axis": "at 39° to its shortest bond (to O)", "isotope": "209Bi", "quadrupole_coupling_size_MHz": 414, "highest_NQR_line_MHz": 68.4}, "Bi9": {"Vzz_1e21_V_per_m2": -38.3, "asymmetry": 0.16, "Vzz_axis": "at 43° to its shortest bond (to O)", "isotope": "209Bi", "quadrupole_coupling_size_MHz": 391, "highest_NQR_line_MHz": 65.0}, "Bi10": {"Vzz_1e21_V_per_m2": -27.5, "asymmetry": 0.48, "Vzz_axis": "at 31° to its shortest bond (to O)", "isotope": "209Bi", "quadrupole_coupling_size_MHz": 281, "highest_NQR_line_MHz": 46.0}, "Bi11": {"Vzz_1e21_V_per_m2": -41.0, "asymmetry": 0.46, "Vzz_axis": "at 38° to its shortest bond (to O)", "isotope": "209Bi", "quadrupole_coupling_size_MHz": 418, "highest_NQR_line_MHz": 68.5}, "Bi12": {"Vzz_1e21_V_per_m2": -15.5, "asymmetry": 0.85, "Vzz_axis": "at 39° to its shortest bond (to O)", "isotope": "209Bi", "quadrupole_coupling_size_MHz": 158, "highest_NQR_line_MHz": 24.7}, "V1": {"Vzz_1e21_V_per_m2": 6.2, "asymmetry": 0.39, "isotope": "51V", "quadrupole_coupling_size_MHz": 7.8, "highest_NQR_line_MHz": 1.64}, "V2": {"Vzz_1e21_V_per_m2": -3.86, "asymmetry": 0.52, "isotope": "51V", "quadrupole_coupling_size_MHz": 4.85, "highest_NQR_line_MHz": 1.01}, "V3": {"Vzz_1e21_V_per_m2": -3.11, "asymmetry": 0.86, "isotope": "51V", "quadrupole_coupling_size_MHz": 3.91, "highest_NQR_line_MHz": 0.771}, "V4": {"Vzz_1e21_V_per_m2": 5.45, "asymmetry": 0.53, "isotope": "51V", "quadrupole_coupling_size_MHz": 6.86, "highest_NQR_line_MHz": 1.43}, "V5": {"Vzz_1e21_V_per_m2": 2.32, "asymmetry": 0.48, "isotope": "51V", "quadrupole_coupling_size_MHz": 2.91, "highest_NQR_line_MHz": 0.609}, "V6": {"Vzz_1e21_V_per_m2": -8.35, "asymmetry": 0.43, "isotope": "51V", "quadrupole_coupling_size_MHz": 10.5, "highest_NQR_line_MHz": 2.21}, "O1": {"Vzz_1e21_V_per_m2": -2.58, "asymmetry": 0.83, "isotope": "17O", "quadrupole_coupling_size_MHz": 1.6, "highest_NQR_line_MHz": 0.435}, "O2": {"Vzz_1e21_V_per_m2": -2.4, "asymmetry": 0.18, "isotope": "17O", "quadrupole_coupling_size_MHz": 1.49, "highest_NQR_line_MHz": 0.443}, "O3": {"Vzz_1e21_V_per_m2": 1.77, "asymmetry": 0.95, "isotope": "17O", "quadrupole_coupling_size_MHz": 1.09, "highest_NQR_line_MHz": 0.292}, "O4": {"Vzz_1e21_V_per_m2": 2.78, "asymmetry": 0.26, "isotope": "17O", "quadrupole_coupling_size_MHz": 1.72, "highest_NQR_line_MHz": 0.51}, "O5": {"Vzz_1e21_V_per_m2": 0.76, "asymmetry": 0.95, "isotope": "17O", "quadrupole_coupling_size_MHz": 0.473, "highest_NQR_line_MHz": 0.126}, "O6": {"Vzz_1e21_V_per_m2": -4.49, "asymmetry": 0.16, "isotope": "17O", "quadrupole_coupling_size_MHz": 2.78, "highest_NQR_line_MHz": 0.83}, "O7": {"Vzz_1e21_V_per_m2": -3.32, "asymmetry": 0.62, "isotope": "17O", "quadrupole_coupling_size_MHz": 2.06, "highest_NQR_line_MHz": 0.58}, "O8": {"Vzz_1e21_V_per_m2": 1.74, "asymmetry": 0.53, "isotope": "17O", "quadrupole_coupling_size_MHz": 1.08, "highest_NQR_line_MHz": 0.308}, "O9": {"Vzz_1e21_V_per_m2": 1.22, "asymmetry": 0.95, "isotope": "17O", "quadrupole_coupling_size_MHz": 0.757, "highest_NQR_line_MHz": 0.202}, "O10": {"Vzz_1e21_V_per_m2": 2.75, "asymmetry": 0.54, "isotope": "17O", "quadrupole_coupling_size_MHz": 1.7, "highest_NQR_line_MHz": 0.485}, "O11": {"Vzz_1e21_V_per_m2": -4.93, "asymmetry": 0.96, "isotope": "17O", "quadrupole_coupling_size_MHz": 3.05, "highest_NQR_line_MHz": 0.813}, "O12": {"Vzz_1e21_V_per_m2": -1.91, "asymmetry": 0.56, "isotope": "17O", "quadrupole_coupling_size_MHz": 1.18, "highest_NQR_line_MHz": 0.337}, "O13": {"Vzz_1e21_V_per_m2": -2.32, "asymmetry": 0.15, "isotope": "17O", "quadrupole_coupling_size_MHz": 1.44, "highest_NQR_line_MHz": 0.43}, "O14": {"Vzz_1e21_V_per_m2": -1.8, "asymmetry": 0.85, "isotope": "17O", "quadrupole_coupling_size_MHz": 1.11, "highest_NQR_line_MHz": 0.302}, "O15": {"Vzz_1e21_V_per_m2": 3.57, "asymmetry": 0.6, "isotope": "17O", "quadrupole_coupling_size_MHz": 2.21, "highest_NQR_line_MHz": 0.624}, "O16": {"Vzz_1e21_V_per_m2": 3.87, "asymmetry": 0.39, "isotope": "17O", "quadrupole_coupling_size_MHz": 2.4, "highest_NQR_line_MHz": 0.699}, "O17": {"Vzz_1e21_V_per_m2": -5.33, "asymmetry": 0.15, "isotope": "17O", "quadrupole_coupling_size_MHz": 3.3, "highest_NQR_line_MHz": 0.985}, "O18": {"Vzz_1e21_V_per_m2": 3.46, "asymmetry": 0.31, "isotope": "17O", "quadrupole_coupling_size_MHz": 2.14, "highest_NQR_line_MHz": 0.631}, "O19": {"Vzz_1e21_V_per_m2": -0.84, "asymmetry": 0.47, "isotope": "17O", "quadrupole_coupling_size_MHz": 0.52, "highest_NQR_line_MHz": 0.15}, "O20": {"Vzz_1e21_V_per_m2": 2.08, "asymmetry": 0.85, "isotope": "17O", "quadrupole_coupling_size_MHz": 1.29, "highest_NQR_line_MHz": 0.348}, "O21": {"Vzz_1e21_V_per_m2": -5.25, "asymmetry": 0.79, "isotope": "17O", "quadrupole_coupling_size_MHz": 3.25, "highest_NQR_line_MHz": 0.89}, "O22": {"Vzz_1e21_V_per_m2": 3.39, "asymmetry": 0.84, "isotope": "17O", "quadrupole_coupling_size_MHz": 2.1, "highest_NQR_line_MHz": 0.571}, "O23": {"Vzz_1e21_V_per_m2": -1.83, "asymmetry": 0.93, "isotope": "17O", "quadrupole_coupling_size_MHz": 1.13, "highest_NQR_line_MHz": 0.303}, "O24": {"Vzz_1e21_V_per_m2": -2.83, "asymmetry": 0.68, "isotope": "17O", "quadrupole_coupling_size_MHz": 1.75, "highest_NQR_line_MHz": 0.488}, "O25": {"Vzz_1e21_V_per_m2": -2.71, "asymmetry": 0.43, "isotope": "17O", "quadrupole_coupling_size_MHz": 1.68, "highest_NQR_line_MHz": 0.486}, "O26": {"Vzz_1e21_V_per_m2": -1.89, "asymmetry": 0.56, "isotope": "17O", "quadrupole_coupling_size_MHz": 1.17, "highest_NQR_line_MHz": 0.334}, "O27": {"Vzz_1e21_V_per_m2": 1.8, "asymmetry": 0.42, "isotope": "17O", "quadrupole_coupling_size_MHz": 1.11, "highest_NQR_line_MHz": 0.324}, "O28": {"Vzz_1e21_V_per_m2": -4.34, "asymmetry": 0.71, "isotope": "17O", "quadrupole_coupling_size_MHz": 2.69, "highest_NQR_line_MHz": 0.745}, "O29": {"Vzz_1e21_V_per_m2": -3.72, "asymmetry": 0.72, "isotope": "17O", "quadrupole_coupling_size_MHz": 2.3, "highest_NQR_line_MHz": 0.638}, "O30": {"Vzz_1e21_V_per_m2": 4.22, "asymmetry": 0.39, "isotope": "17O", "quadrupole_coupling_size_MHz": 2.61, "highest_NQR_line_MHz": 0.761}, "O31": {"Vzz_1e21_V_per_m2": 2.76, "asymmetry": 0.7, "isotope": "17O", "quadrupole_coupling_size_MHz": 1.71, "highest_NQR_line_MHz": 0.476}, "O32": {"Vzz_1e21_V_per_m2": -2.41, "asymmetry": 0.33, "isotope": "17O", "quadrupole_coupling_size_MHz": 1.49, "highest_NQR_line_MHz": 0.438}, "O33": {"Vzz_1e21_V_per_m2": -3.95, "asymmetry": 0.59, "isotope": "17O", "quadrupole_coupling_size_MHz": 2.45, "highest_NQR_line_MHz": 0.693}}}, "ground_state": {"method": "r²SCAN", "program": "dft", "energy_above_hull_meV_per_atom": 1, "magnetic_order": "none"}, "notes_on_the_results": {"notes": ["By Löwdin's projections, Bi11's p orbital along the axis of Vzz holds 0.59 electrons, and the two across it 0.50 each on average; Bi3's p orbital along the axis of Vzz holds 0.62 electrons, and the two across it 0.50 each on average; Bi5's p orbital along the axis of Vzz holds 0.62 electrons, and the two across it 0.50 each on average. These counts move charge from anions to cations, so they compare only between sites with like neighbours, and to about 0.03 electron. In our tests an imbalance of under 0.2 electron followed the gradient poorly.", "Where the asymmetry is near 1, Vzz's sign and axis say little.", "The remaining notes are on the crystal's structure and ground state.", "The crystal's relaxation moved far from the starting structure.", "Such an estimate is often off by about 10 meV per atom. The estimate rests on a structure that a learned potential relaxed, and DFT didn't.", "Without spin–orbit coupling, a wide gap in r²SCAN of an oxide of Bi is typically within about 10% of the measured edge of absorption."]}, "run_times": {"this_property": ["r²SCAN single point with electric field gradients (51 atoms, 60 k-points, 800 eV cutoff): 6.6 min on 16 vCPUs (Intel Xeon).", "r²SCAN single point (51 atoms, 60 k-points): 60 s on 16 vCPUs (AMD EPYC).", "Together these used 2.0 vCPU-hours."]}}